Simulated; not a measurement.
{"material": "amorphous W₆₀B₂₀N₂₀", "nominal_atomic_percent": {"B": 20, "N": 20, "W": 60}, "how_its_cells_were_made": "The learned potential PET-MAD-S 1.6 cooled 6 melts of about 100 atoms (starting temperature 4500 K) at 120 K/ps, with its pressure corrected to DFT's, to 45% of their starting temperature, and then to 300 K in a few ps. VASP, in r²SCAN at one k-point, without spin, then relaxed each glass's atoms and volume at 0 K. Springs keep nitrogen atoms from pairing while a cell is hot, so a real melt might lose that nitrogen as gas. So fast a quench leaves more disorder than a real glass has, and the composition may really crystallise or unmix.", "cell": "Number 3 of 6. One cell's values scatter about the glass's.", "atoms_in_the_cell": {"B": 20, "N": 20, "W": 60}, "structure": {"method": "A learned potential's quench, relaxed in r²SCAN by VASP.", "cubic_cell_side_angstrom": 10.756, "positions_angstrom": {"B": [[5.04, 4.11, 5.89], [10.43, 4.18, 0.7], [7.55, 3.21, 8.82], [6.89, 0.08, 0.26], [0.26, 10.32, 9.57], [10.47, 1.6, 3.5], [6.82, 8.89, 3.52], [1.87, 3.87, 5.94], [4.92, 6.28, 8.28], [2.25, 10.38, 5.45], [8.1, 5.01, 8.56], [8.63, 4.17, 0.81], [9.71, 10.58, 8.08], [6.89, 7.94, 2.02], [7.79, 3.71, 2.35], [3.14, 9.84, 0.62], [2.29, 2.42, 8.83], [0.28, 6.72, 9.91], [5.28, 4.87, 7.41], [8.52, 7.24, 1.66]], "N": [[10.19, 9.63, 1.98], [2.85, 7.02, 0.31], [0.01, 8.31, 7.06], [5.68, 10.73, 5.57], [1.94, 6.65, 5.7], [9.54, 10.01, 4.61], [7.36, 5.37, 5.12], [1.93, 1.81, 1.77], [5.02, 2.7, 1.36], [2.68, 4.24, 0.38], [8.19, 0.98, 2.94], [9.32, 7.52, 5.09], [4.0, 4.29, 3.27], [5.65, 9.11, 7.88], [1.49, 7.99, 3.78], [10.57, 5.66, 6.83], [0.84, 5.31, 3.23], [4.47, 1.0, 10.06], [3.92, 8.99, 3.33], [1.11, 5.68, 9.36]], "W": [[6.94, 7.21, 8.35], [6.93, 5.68, 1.37], [4.46, 4.77, 1.47], [7.86, 6.93, 3.88], [9.67, 5.35, 2.43], [9.01, 0.6, 10.21], [2.56, 0.35, 9.47], [8.21, 9.92, 2.01], [0.11, 6.35, 4.9], [10.44, 0.77, 5.59], [7.16, 3.94, 6.73], [5.28, 9.6, 1.76], [3.86, 8.11, 7.94], [2.05, 1.7, 6.52], [1.25, 6.97, 7.72], [4.17, 10.61, 6.97], [1.85, 1.12, 3.62], [1.89, 8.54, 10.0], [8.91, 6.06, 10.32], [1.23, 2.68, 0.1], [8.56, 2.55, 4.28], [8.58, 6.15, 6.55], [5.04, 9.87, 9.81], [4.14, 0.12, 4.17], [7.63, 10.73, 4.67], [6.91, 2.78, 0.33], [5.08, 7.26, 3.2], [2.58, 8.16, 1.96], [0.53, 9.65, 3.67], [0.88, 0.06, 1.1], [5.86, 1.96, 5.53], [9.52, 3.33, 9.59], [6.25, 8.76, 5.85], [4.03, 2.93, 10.26], [10.52, 7.9, 0.98], [4.98, 7.2, 0.05], [3.7, 1.05, 1.36], [8.98, 9.11, 6.4], [2.8, 5.86, 3.79], [7.4, 9.98, 8.39], [0.25, 1.56, 8.37], [3.16, 8.23, 5.19], [10.19, 3.7, 6.39], [1.27, 9.81, 7.42], [6.2, 4.28, 3.84], [9.43, 2.23, 1.62], [5.59, 6.32, 5.68], [6.26, 1.55, 2.6], [7.57, 8.5, 10.65], [3.28, 5.51, 6.68], [8.42, 1.55, 7.27], [3.23, 5.64, 9.56], [9.87, 8.48, 8.98], [1.47, 5.66, 1.29], [5.99, 4.77, 9.47], [3.55, 3.08, 4.67], [4.08, 3.01, 7.59], [1.36, 4.16, 8.09], [6.07, 1.59, 8.77], [0.56, 3.49, 4.13]]}}, "density": {"method": "The volume that VASP's r²SCAN gave after the learned potential's quench.", "known_error": "Against 31 measured amorphous metals it was 3% high on average, and its root-mean-square error in a change was 9%.", "g_per_cm3": 15.4}, "resistivity": {"method": "Calculated by the Kubo–Greenwood formula, in r²SCAN without spin, by our plane-wave PAW DFT code, at 500 eV on a shifted 3×3×3 mesh. The formula's delta function is broadened to a half-width of 0.1 eV at 1/e of its height. The conductivity is averaged over the axes. The structure is VASP's relaxed one, with no thermal motion, so the temperature enters only by the Fermi function. Spin–orbit coupling, localisation beyond the cell, and a real sample's impurities, voids and surfaces are left out.", "known_error": "It narrowly missed our bar on 93 measured amorphous metals with under 40% of Mn, Fe and Co. It was about 10% low on average, and the root-mean-square error of the logarithm was 26% (32% among films), against 53% for one constant. By a split made afterwards, the 71 that are based on transition metals give 21% against 28%, with 83% of clearly different pairs in the right order, where our bar is 85%. All ten that measure over 300 µΩ cm came out at 0.4 to 0.7 of that. Only one of the 93 held nitrogen, and none was a boride or phosphide of an early transition metal.", "cautions": ["Some of these results are doubtful; see the notes after them."], "at_300_k_microohm_cm": 200.0, "at_other_broadenings_microohm_cm": {"0.05 eV": 216.0, "0.2 eV": 193.0, "0.4 eV": 185.0}, "notes_on_the_results": {"cautions": ["In this cell, the program found no broadening at which the conductivity is level at 300 K.", "The ten checked alloys that were calculated at over 200 µΩ cm came out at 0.5 to 1.4 of their measured values, and mostly too low."]}}, "density_of_states": {"method": "Our sums over the same levels, in r²SCAN without spin, by our plane-wave PAW DFT code, each broadened by exp(−x²/s²) with s = 0.15 eV, and counting both spins.", "known_error": "It wasn't checked against measurements. A measured Sommerfeld coefficient is larger than the bare one, by the electrons' coupling to vibrations and spins.", "at_the_fermi_level_per_ev_and_atom": 0.43}, "run_times": ["r²SCAN ground state and Kubo–Greenwood sums in our DFT code (100 atoms): 142 s on 16 vCPUs (AMD EPYC)."]}